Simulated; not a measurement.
{"formula": "La12Cu5Bi", "space_group": "Immm", "property": "relaxed structure and formation energy", "method": {"name": "r²SCAN", "program": "dft", "known_error": "On alloys and other crystals with few anions or none in our tests, it missed measured formation enthalpies by 0.05 eV per atom and volumes by 1.5% on average. Its competing phases and elements may have used any of our builds. Put on one zero, their energies agreed within 0.13 meV per atom in nine of ten, but about one magnetic run in fifty ended in another state."}, "notes": ["A learned potential took the relaxation's first steps, and DFT finished it. No distortion of lower symmetry was looked for, except any that an order of spins or orbitals brings, so the crystal may be unstable against one.", "The values with spin–orbit coupling rest on a further run, with no atom moved. All the others leave it out.", "The hull is built from a list of measured and predicted phases of these elements, in the same method. Most of those were relaxed by a learned potential and then loosely by DFT, which in a few left the potential's cell as it was.", "In our tests the cohesive energies of 22 transition metals missed by 0.4 eV per atom on average, and a compound carries its elements' errors in proportion.", "Without spin–orbit coupling, which lowers free atoms of Tl, Pb, Bi and Po, the cohesive energy is too high.", "The states at the Fermi level are averaged over about 0.1 eV.", "A label such as La1 counts that element's sites, in the structure's order.", "The formation energy is relative to double hcp La, fcc Cu and rhombohedral Bi.", "Our list of phases has no other structure of this formula, so none was compared."], "values": {"formation_energy_eV_per_atom": -0.201, "energy_above_hull_meV_per_atom": 48, "cohesive_energy_eV_per_atom": 4.03, "band_gap_eV": 0.0, "states_at_fermi_level_per_eV_per_atom": 0.9, "unenhanced_sommerfeld_coefficient_mJ_per_K2_per_mol_of_atoms": 2.12, "density_g_per_cm3": 6.71, "volume_Å3_per_atom": 30.17, "magnetic_order": "none", "formation_energy_with_spin_orbit_eV_per_atom": -0.197, "band_gap_with_spin_orbit_eV": 0.0, "states_at_fermi_level_with_spin_orbit_per_eV_per_atom": 0.91, "dimensions_of_bonding": 3, "is_polar": false, "nearest_neighbours_Å": {"Cu–Cu": 2.59, "La–Cu": 2.95, "La–Bi": 3.51}, "neighbours": {"La1": "3 Cu (1 at 2.97, 1 at 3.08 and 1 at 3.74 Å, the nearest two 77° apart), 7 La at 3.60 to 3.93 Å and 1 Bi at 3.82 Å", "La2": "3 Cu (1 at 2.95 and 2 at 3.06 Å), 1 Bi at 3.51 Å and 10 La at 3.64 to 4.07 Å", "La3": "4 Cu (2 at 3.00, 1 at 3.28 and 1 at 3.31 Å), 10 La at 3.60 to 4.07 Å and 1 Bi at 3.83 Å", "Cu1": "8 La (4 at 3.08 and 4 at 3.28 Å)", "Cu2": "1 Cu at 2.76 Å and 8 La (2 at 2.97, 4 at 3.06 and 2 at 3.31 Å)", "Cu3": "1 Cu at 2.59 Å and 8 La (2 at 2.95, 4 at 3.00 and 2 at 3.74 Å)", "Bi": "12 La (4 at 3.51, 4 at 3.82 and 4 at 3.83 Å) [icosahedron]"}, "lowest_mixture_of_other_formulas": [{"formula": "La2Cu", "space_group": "Pnma", "share_of_atoms": 0.833, "formation_energy_eV_per_atom": -0.115, "structure_is_by_analogy": true}, {"formula": "La2Bi", "space_group": "I4/mmm", "share_of_atoms": 0.167, "formation_energy_eV_per_atom": -0.917, "structure_is_from": "the Materials Project"}], "energy_above_that_mixture_meV_per_atom": 48}, "structure": {"cell": {"a": 9.36, "b": 10.269, "c": 11.299}, "sites": [["La", "8l", 0, 0.1913, 0.2097], ["La", "8m", 0.3055, 0, 0.3202], ["La", "8n", 0.2895, 0.18, 0], ["Cu", "2a", 0, 0, 0], ["Cu", "4g", 0, 0.3657, 0], ["Cu", "4j", 0.5, 0, 0.1145], ["Bi", "2c", 0.5, 0.5, 0]], "relaxed_in": "r²SCAN", "before_relaxation": {"source": "a calculated one from the Alexandria database", "space_group": "Immm", "cell": {"a": 9.438, "b": 10.093, "c": 11.334}, "sites": [["La", "8l", 0, 0.1888, 0.2157], ["La", "8m", 0.3029, 0, 0.3186], ["La", "8n", 0.2901, 0.1854, 0], ["Cu", "2a", 0, 0, 0], ["Cu", "4g", 0, 0.3643, 0], ["Cu", "4j", 0.5, 0, 0.115], ["Bi", "2c", 0.5, 0.5, 0]]}}, "notes_on_the_results": {"notes": ["No lower state came from starting with parallel or opposed spins. The first, coarse run had moments, which died in the relaxation."]}, "run_times": {"relaxation_and_ground_state": ["The learned potential PET-MAD, first guess at the structure, which DFT may not use (18 atoms): 11 s on 4 vCPUs (Intel Xeon).", "r²SCAN single point, 2 runs (18 atoms): 32 s (72 k-points, light settings) and 2.5 min (3×3×3 k-mesh, spin-polarised) on 4 vCPUs (Intel Xeon).", "r²SCAN single point, 10 runs: from 18 s (18 atoms, 72 k-points, spin-polarised, light settings) to 97 s (36 atoms, 36 k-points, spin-polarised, light settings) on 16 vCPUs, summing to 7.4 min.", "r²SCAN relaxation (18 atoms, 72 k-points, spin-polarised, 7 steps): 2.2 min on 16 vCPUs (Intel Xeon).", "r²SCAN single point with band energies (18 atoms, 96 k-points, bands at 90 k-points): 63 s on 16 vCPUs (Intel Xeon).", "r²SCAN single point with density of states (18 atoms, 45 k-points, 360-point k-mesh for the density of states): 24 s on 16 vCPUs (AMD EPYC).", "r²SCAN+SOC single point with density of states (18 atoms, 45 k-points, 360-point k-mesh for the density of states): 2.5 min on 16 vCPUs (Intel Xeon).", "Together these used 3.8 vCPU-hours."]}}